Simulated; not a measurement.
{"formula": "PdAu2", "space_group": "C2/m", "property": "electric field gradients and quadrupole couplings", "method": {"name": "r²SCAN", "program": "our DFT code", "known_error": "These runs use's own PAW data, which differ from the ground state's."}, "notes": ["The gradients are for atoms at rest. Vzz is the tensor's principal value of largest size. A coupling is the size of eQVzz/h, for the isotope's tabulated quadrupole moment Q (Stone, IAEA, INDC(NDS)-0833, 2021). A site's number counts its element's sites in the structure's order.", "Spin–orbit coupling is left out, which can move the gradients at and beside Au. In our tests it moved some heavy elements' by next to nothing, and Bi's in Bi₂Se₃ by over half."], "caution": "Some of these results are doubtful; see the notes after them.", "structure": {"cell": {"a": 8.844, "b": 4.116, "c": 5.689, "beta": 105.87}, "sites": [["Pd", "4i", 0.3329, 0, 0.1674], ["Au", "2a", 0, 0, 0], ["Au", "2c", 0, 0, 0.5], ["Au", "4i", 0.3332, 0, 0.6717]], "relaxed_in": "r²SCAN", "starting_structure": "a calculated one from the Alexandria database"}, "values": {"sites": {"Pd": {"Vzz_1e21_V_per_m2": 0.4, "asymmetry": 0.26, "isotope": "105Pd", "quadrupole_coupling_size_MHz": 6.41, "highest_NQR_line_MHz": 1.9}, "Au1": {"Vzz_1e21_V_per_m2": 1.57, "asymmetry": 0.65, "Vzz_axis": "at 63° to its shortest bond (to Pd)", "isotope": "197Au", "quadrupole_coupling_size_MHz": 20.7, "highest_NQR_line_MHz": 11.1}, "Au2": {"Vzz_1e21_V_per_m2": 2.01, "asymmetry": 0.76, "Vzz_axis": "at 53° to its shortest bond (to Au)", "isotope": "197Au", "quadrupole_coupling_size_MHz": 26.6, "highest_NQR_line_MHz": 14.5}, "Au3": {"Vzz_1e21_V_per_m2": -1.57, "asymmetry": 0.51, "Vzz_axis": "at 36° to its shortest bond (to Pd)", "isotope": "197Au", "quadrupole_coupling_size_MHz": 20.8, "highest_NQR_line_MHz": 10.8}}}, "ground_state": {"method": "r²SCAN", "program": "our DFT code", "energy_above_hull_meV_per_atom": 5, "magnetic_order": "none"}, "notes_on_the_results": {"notes": ["At Au1, a coarser mesh of k-points changes the gradient by 10%.", "At Au2, a coarser mesh of k-points changes the gradient by 7%.", "By Löwdin's projections in our DFT code, Au1's d orbitals hold 9.74 electrons, and dxy + dx²−y² − (dxz + dyz)/2 − dz² is +0.01, with z along the axis of Vzz; Au2's d orbitals hold 9.76 electrons, and dxy + dx²−y² − (dxz + dyz)/2 − dz² is +0.01, with z along the axis of Vzz; Au3's d orbitals hold 9.75 electrons, and dxy + dx²−y² − (dxz + dyz)/2 − dz² is 0.00, with z along the axis of Vzz. These counts move charge from anions to cations, so they compare only between sites with like neighbours, and to about 0.03 electron. A positive imbalance makes Vzz more positive, but uneven p orbitals, which aren't counted, often outweigh it.", "The gradient at Pd is what is left of large parts that cancel. In our repeats of gradients over 0.3 × 10²¹ V/m² that passed our other checks, our DFT code's and VASP's sizes differed by over a quarter at 3 of 36 sites of Pd.", "The gradient at Au1, Au2 and Au3 is less sure than the known error says. Those of linear gold(I) were 11 to 38% too small, and those of square-planar gold(III) up to 1.9 mm/s off, most of all where the measured one is near zero.", "At Pd, a coarser mesh of k-points may change the gradient by up to a quarter, or by 0.04 × 10²¹ V/m² where it is small."]}, "run_times": {"this_property": ["Our DFT code, r²SCAN single point with electric field gradients (6 atoms, 4,320 k-points): 82 s on 16 vCPUs (Intel Xeon).", "Our DFT code, r²SCAN single point with electric field gradients on a coarser k-mesh as a check (6 atoms, 1,944 k-points): 57 s on 4 vCPUs (Intel Xeon).", "Our DFT code, r²SCAN single point (6 atoms, 972 k-points): 29 s on 4 vCPUs (AMD EPYC).", "Together these used 28 vCPU-minutes."]}}